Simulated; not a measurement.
{"formula": "MnP4", "space_group": "Cc", "property": "spin–orbit splittings at the band edges", "method": {"name": "r²SCAN with spin–orbit coupling", "program": "dft", "known_error": "In our tests on 11 semiconductors with no atom heavier than tellurium, r²SCAN's split-off energies were typically 5% under the measured ones (in Carrier and Wei, arXiv:cond-mat/0403409), while its gaps are usually too narrow, and its spin splittings have had only one test against measurement (Sakano et al., arXiv:1205.3005)."}, "notes": ["The bands, and so the gap, were made self-consistent with spin–orbit coupling, with no atom moved.", "Coordinates of k are in the reciprocal axes of the conventional cell."], "caution": "Some of these results are doubtful; see the notes after them.", "structure": {"cell": {"a": 5.096, "b": 10.503, "c": 10.86, "beta": 93.82}, "sites": [["Mn", "4a", 0, 0.1001, 0], ["Mn", "4a", 0.2185, 0.2279, 0.2218], ["P", "4a", 0.0187, 0.1156, 0.7875], ["P", "4a", 0.0303, 0.4182, 0.7624], ["P", "4a", 0.1873, 0.4498, 0.9573], ["P", "4a", 0.1952, 0.2467, 0.4405], ["P", "4a", 0.2886, 0.0555, 0.5216], ["P", "4a", 0.3034, 0.2534, 0.0211], ["P", "4a", 0.4135, 0.1199, 0.7113], ["P", "4a", 0.425, 0.4276, 0.6967]], "relaxed_in": "r²SCAN", "starting_structure": "a calculated one from the Materials Project"}, "values": {"r²SCAN_gap_without_the_coupling_eV": 0.75, "r²SCAN_gap_with_the_coupling_eV": 0.75, "valence_top_at": "near k = (0, 0, 0.04)", "conduction_bottom_at": "near k = (0.34, 0.99, −0.52)", "valence_spin_splitting_meV": 3, "valence_spin_splitting_coefficient_α_eV_Å": 0.06, "conduction_spin_splitting_meV": 4}, "measured": ["Measured on MnP4 (monoclinic 8-layer (8L), C2/c): band gap 0.28 eV (single crystal, thermal gap, twice the resistivity activation energy, resistivity vs temperature)."], "ground_state": {"method": "r²SCAN", "program": "dft", "energy_above_hull_meV_per_atom": 0, "magnetic_order": "none"}, "notes_on_the_results": {"notes": ["r²SCAN's gap with the coupling, 0.75 eV, is well under HSE06's with spin–orbit coupling, 1.72, which can make the spin splittings many times too large.", "Without the coupling, neither edge is a threefold level that lies clear of the other bands, so no split-off energy is given.", "Spins at the valence edge: the band's two branches lie 2.9 meV apart. The edge lies 0.024 Å⁻¹ from Γ, where time reversal makes them meet, and under 1 meV higher than the band there. Near Γ they part by 2αk, with a linear coefficient α of 0.06 eV Å along [1 0 −3] and next to nothing across it. The spins keep mostly to one axis, along [0 1 0]. Their component along it makes up 95% of their squared length, with each direction of k weighted by its splitting squared.", "Spins at the conduction edge: the band's two branches lie 4.5 meV apart. The edge is a valley away from the k-points at which time reversal makes them meet, so it has no Rashba coefficient.", "The remaining notes are on the crystal's structure and ground state.", "At its size, the gap in r²SCAN is typically 20 to 40% too narrow, by our tests, and can be under half the real one."]}, "run_times": {"this_property": ["r²SCAN+SOC single point with band energies (20 atoms, 75 k-points, with a search for the band edges): 9.1 min on 16 vCPUs (AMD EPYC)."]}}